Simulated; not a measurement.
{"material": "amorphous SiO₂/largely crystalline HfO₂ with an oxide layer of 75% Y and 25% Gd", "family": "dipole layers between amorphous silica and largely crystalline hafnia", "design": {"dopant": "Y", "codopant": "Gd", "share": 25}, "added_cations_1e14_per_cm2": {"Gd": 1.81, "Y": 5.44}, "method": "Learned potentials made this structure. NEP89 quenched the two films, and PET-MAD relaxed them, and then, with every mass set to 25 u, melted the middle of the stack at 5000 K, held it at 3200 K for 4.5 ps, cooled it to 1400 K in 9 ps and then to 100 K, and relaxed it. r²SCAN in VASP at 420 eV (PAW, Γ point, dipole correction) then relaxed it for up to 12 steps, towards 0.12 eV/Å. Atoms tagged 0 stayed where the potentials put them, and those tagged 2 moved as one body. A threshold shift is the vacuum step of a blank, which is the same stack with a layer of HfO₂, less this stack's. The learned potential is poor for open 4f shells, so it melted Y in place of Gd, and only the DFT relaxation tells the two apart. There Gd is trivalent, with its 4f electrons held in the core, so their levels are left out of the gap. Our DFT code has no PAW file of Eu, Gd or Yb with 4f in the core, so VASP calculated these cells. The undoped ones are our DFT code's.", "check_against_measurements": "This method missed its check: for six elements, differences between mean shifts were 0.32 V off, where 0.25 was allowed and predicting no change gives 0.44. That supports a large change's direction, and not its size. The other quantities are unchecked. Measured with Gd alone, in other stacks: about −0.35 V from a cap of unknown dose, though +0.11 V without the gate's silicon overlayer (Caraveo-Frescas et al., Applied Physics Letters, 2012). Measured with Y alone, in other stacks: −0.14 V for 0.1 nm of its oxide, and −0.22 V for 0.7 nm (Zheng et al., IEEE Transactions on Electron Devices, 2022).", "limits": "There is no silicon channel, gate metal or fixed charge, and the layer was put at the interface by hand. The potentials have no explicit long-range electrostatics. PET-MAD's energies favour large dipoles more than r²SCAN's do, so it probably exaggerates differences between layers. The slab's free faces can set its gap. The melt's height is fixed by an assumed volume for each oxide, which the added thickness mostly repeats.", "note": "This is one small glass. Its step scatters from glass to glass by 0.6 to 1.2 V, depending on the layer, so only the mean of many is a prediction. A state's shares are of its weight inside VASP's PAW spheres, and another division would give other shares.", "zero_of_the_shifts": "The blank only adds HfO₂ to HfO₂, which should shift nothing, yet its vacuum step lies 0.26 ± 0.05 V from that of the stack with no layer, for an unknown cause. So the zero of these shifts is unsure by about that much, and those from the blank were mostly more negative than the measured ones.", "threshold_shift_of_all_cells_V": {"mean": -0.417, "standard_error": 0.066, "cells": 128, "mean_from_the_stack_with_no_layer": -0.152}, "r2SCAN": {"vacuum_step_hafnia_less_silica_eV": -0.451, "slab_gap_eV": 4.304, "highest_filled_state_shares": {"Si": 0.0, "O": 0.95, "Hf": 0.05, "Y": 0.0, "Gd": 0.0}, "lowest_empty_state_shares": {"Si": 0.01, "O": 0.18, "Hf": 0.72, "Y": 0.08, "Gd": 0.01}, "threshold_shift_V": -1.165, "largest_force_left_eV_per_angstrom": 0.103, "dopants": {"Gd": {"effective_coordination_number": 4.45, "oxygen_bond_angstrom": 2.205, "share_of_its_oxygens_on_Si": 0.44, "share_of_its_oxygens_on_Hf": 0.67}, "Y": {"effective_coordination_number": 5.31, "oxygen_bond_angstrom": 2.231, "share_of_its_oxygens_on_Si": 0.33, "share_of_its_oxygens_on_Hf": 0.67}}, "Si_O_Si_bridges": 44, "oxygens_on_one_Si": 9, "O_O_bonds": 0}, "structure_from_the_learned_potentials": {"cell_angstrom": [10.5, 10.5, 29.0], "elements": "Si O Si O O O O O O Si O O O O Si Si O Si O Si O O O O Si O Si Si O O Si O O Si Si Si O O O Si O Si O O O Si Si Si Si O O O O O O O O O O O Si Si O O Si O O Si O O O O Hf O O O O O O O O O O O Hf Hf Hf O Hf O O O O O Hf Hf O O Hf O Hf O O O Hf O O O O Hf Hf O O Hf O O O O Hf Hf O O Hf Hf O O Hf O O Hf O O O Hf Hf O O O Hf O Hf O Hf O Y O Gd Y O O Y O Y Y O Y O O O O O Gd O O", "tags": "11101010110010101110000110000110000010011010110111100110111000100001110011112122211211121222111221212222121122212221211121121112211112211221222211111111111111111111", "positions_angstrom": [[6.82, 8.944, 10.843], [0.126, 0.998, 10.446], [2.765, 8.632, 11.61], [9.895, 1.526, 6.095], [6.952, 2.58, 12.602], [2.95, 8.216, 5.373], [6.473, 9.632, 12.256], [3.954, 6.67, 8.798], [9.491, 2.827, 11.928], [10.342, 1.439, 12.02], [7.539, 0.433, 5.327], [5.524, 9.154, 5.298], [1.449, 7.573, 11.669], [8.316, 4.594, 7.739], [9.294, 0.347, 14.555], [4.426, 3.384, 8.621], [3.346, 4.254, 12.049], [7.246, 4.451, 8.927], [2.053, 2.592, 10.309], [0.412, 2.685, 6.638], [1.203, 8.597, 7.284], [1.874, 0.763, 8.263], [1.94, 2.366, 6.222], [7.386, 5.891, 9.68], [8.212, 6.163, 11.043], [10.326, 4.081, 6.073], [7.068, 9.426, 5.768], [8.041, 10.284, 8.368], [0.317, 2.795, 8.267], [3.999, 7.857, 12.224], [2.674, 0.794, 13.451], [9.375, 7.399, 7.319], [2.1, 6.208, 6.868], [9.219, 7.242, 5.701], [4.06, 9.236, 6.028], [2.875, 1.327, 7.073], [1.176, 1.617, 12.946], [3.12, 4.274, 8.293], [8.546, 5.795, 5.376], [7.967, 3.386, 11.687], [7.907, 10.157, 15.075], [1.636, 7.568, 6.095], [9.364, 7.701, 13.847], [5.764, 4.244, 8.268], [7.636, 3.347, 10.067], [3.346, 2.896, 11.248], [8.265, 1.59, 6.204], [4.248, 8.258, 9.063], [0.599, 6.917, 10.432], [4.576, 2.914, 10.167], [7.692, 9.977, 9.917], [0.289, 7.352, 5.168], [3.415, 0.221, 6.029], [9.828, 6.097, 10.952], [3.083, 8.941, 10.028], [9.588, 9.929, 8.032], [7.869, 4.985, 12.098], [5.633, 8.435, 9.879], [9.418, 0.366, 12.903], [7.849, 1.303, 7.782], [10.303, 8.498, 8.082], [2.657, 5.803, 8.342], [1.511, 6.004, 9.475], [7.112, 9.356, 7.4], [8.732, 4.411, 6.195], [4.313, 8.902, 7.579], [8.168, 8.371, 5.167], [1.064, 1.763, 9.323], [2.142, 9.808, 12.605], [10.499, 8.17, 9.627], [4.19, 2.051, 7.718], [7.878, 3.098, 5.702], [5.869, 7.215, 19.747], [5.948, 0.053, 17.776], [0.713, 0.674, 20.073], [7.176, 4.512, 16.292], [0.714, 4.206, 23.832], [4.097, 7.358, 16.149], [4.216, 4.207, 23.832], [0.715, 9.456, 23.833], [9.467, 1.797, 21.823], [4.216, 0.716, 20.185], [4.144, 4.785, 16.538], [7.715, 9.454, 23.832], [7.419, 2.624, 15.917], [5.708, 6.215, 16.14], [4.178, 4.332, 18.534], [4.217, 9.455, 23.832], [2.508, 7.234, 19.765], [5.966, 9.772, 22.013], [5.964, 1.799, 21.823], [9.467, 9.772, 22.012], [9.235, 10.326, 17.908], [1.083, 4.517, 16.534], [2.449, 6.221, 16.217], [2.465, 8.305, 23.403], [4.212, 7.015, 23.77], [2.521, 1.58, 14.965], [9.466, 3.055, 23.405], [4.206, 2.236, 18.035], [4.216, 5.64, 22.302], [7.718, 4.206, 23.833], [7.718, 7.014, 23.773], [4.217, 1.765, 23.779], [9.514, 7.081, 19.683], [2.465, 4.524, 22.014], [2.548, 0.152, 17.802], [9.575, 5.826, 18.189], [9.466, 4.519, 22.01], [5.966, 3.055, 23.406], [9.466, 8.304, 23.404], [0.551, 2.168, 17.853], [0.716, 7.013, 23.777], [4.217, 0.393, 22.307], [2.46, 7.051, 21.819], [4.206, 5.763, 20.202], [0.716, 1.764, 23.778], [4.009, 10.458, 14.146], [0.668, 4.393, 18.55], [7.504, 9.437, 17.388], [2.468, 1.802, 21.824], [0.733, 8.227, 19.252], [9.474, 1.482, 19.339], [2.466, 3.057, 23.407], [2.4, 3.514, 19.318], [7.691, 0.769, 20.107], [2.512, 1.471, 19.359], [5.967, 4.523, 22.014], [5.967, 7.048, 21.821], [5.903, 1.52, 19.399], [5.811, 1.781, 15.261], [7.673, 7.65, 11.466], [0.674, 5.81, 20.214], [7.717, 0.39, 22.305], [0.715, 5.642, 22.303], [5.866, 5.932, 18.226], [7.711, 2.236, 17.815], [7.716, 1.764, 23.775], [0.717, 0.392, 22.306], [7.735, 5.969, 20.228], [7.718, 5.639, 22.303], [9.469, 7.048, 21.821], [5.966, 8.305, 23.403], [2.467, 9.776, 22.015], [5.709, 0.96, 13.177], [4.193, 8.256, 19.502], [0.792, 2.544, 15.727], [0.825, 8.142, 14.084], [1.229, 7.83, 16.252], [9.531, 3.473, 19.422], [0.752, 9.575, 17.432], [2.183, 6.278, 14.233], [7.367, 8.089, 13.936], [4.163, 0.675, 16.352], [6.994, 7.869, 16.216], [7.718, 4.497, 18.551], [9.189, 1.955, 15.061], [7.617, 8.236, 19.023], [0.149, 10.242, 15.215], [2.431, 5.894, 18.296], [5.879, 3.519, 19.406], [3.994, 5.966, 13.125], [3.659, 1.621, 12.294], [5.921, 6.314, 14.144]]}, "structure_after_r2SCAN": {"cell_angstrom": [10.5, 10.5, 29.0], "elements": "Si O Si O O O O O O Si O O O O Si Si O Si O Si O O O O Si O Si Si O O Si O O Si Si Si O O O Si O Si O O O Si Si Si Si O O O O O O O O O O O Si Si O O Si O O Si O O O O Hf O O O O O O O O O O O Hf Hf Hf O Hf O O O O O Hf Hf O O Hf O Hf O O O Hf O O O O Hf Hf O O Hf O O O O Hf Hf O O Hf Hf O O Hf O O Hf O O O Hf Hf O O O Hf O Hf O Hf O Y O Gd Y O O Y O Y Y O Y O O O O O Gd O O", "tags": "11101010110010101110000110000110000010011010110111100110111000100001110011112122211211121222111221212222121122212221211121121112211112211221222211111111111111111111", "positions_angstrom": [[6.804, 8.947, 10.785], [0.061, 0.96, 10.356], [2.701, 8.696, 11.499], [9.895, 1.526, 6.095], [6.942, 2.611, 12.744], [2.95, 8.216, 5.373], [6.391, 9.639, 12.167], [3.954, 6.67, 8.798], [9.409, 2.787, 11.851], [10.214, 1.379, 11.911], [7.539, 0.433, 5.327], [5.524, 9.154, 5.298], [1.461, 7.559, 11.584], [8.316, 4.594, 7.739], [9.114, 0.258, 14.348], [4.426, 3.384, 8.621], [3.228, 4.298, 11.986], [7.24, 4.441, 8.931], [1.975, 2.613, 10.277], [0.412, 2.685, 6.638], [1.203, 8.597, 7.284], [1.874, 0.763, 8.263], [1.94, 2.366, 6.222], [7.393, 5.877, 9.674], [8.202, 6.161, 11.044], [10.326, 4.081, 6.073], [7.068, 9.426, 5.768], [8.041, 10.284, 8.368], [0.317, 2.795, 8.267], [3.964, 8.002, 12.133], [2.535, 0.767, 13.303], [9.375, 7.399, 7.319], [2.1, 6.208, 6.868], [9.219, 7.242, 5.701], [4.06, 9.236, 6.028], [2.875, 1.327, 7.073], [1.017, 1.593, 12.87], [3.12, 4.274, 8.293], [8.546, 5.795, 5.376], [7.898, 3.39, 11.715], [7.732, 10.085, 14.902], [1.636, 7.568, 6.095], [9.139, 7.646, 13.764], [5.764, 4.244, 8.268], [7.525, 3.329, 10.099], [3.256, 2.945, 11.201], [8.265, 1.59, 6.204], [4.236, 8.258, 9.042], [0.576, 6.879, 10.397], [4.531, 2.912, 10.167], [7.679, 10.006, 9.906], [0.289, 7.352, 5.168], [3.415, 0.221, 6.029], [9.818, 6.077, 10.955], [3.038, 8.971, 9.92], [9.588, 9.929, 8.032], [7.862, 4.985, 12.094], [5.628, 8.437, 9.823], [9.278, 0.258, 12.695], [7.849, 1.303, 7.782], [10.303, 8.498, 8.082], [2.657, 5.803, 8.342], [1.48, 5.97, 9.438], [7.112, 9.356, 7.4], [8.732, 4.411, 6.195], [4.313, 8.902, 7.579], [8.168, 8.371, 5.167], [1.034, 1.747, 9.299], [1.983, 9.865, 12.401], [10.476, 8.149, 9.619], [4.19, 2.051, 7.718], [7.878, 3.098, 5.702], [5.602, 7.139, 19.348], [5.698, -0.004, 17.531], [0.42, 0.6, 19.684], [6.918, 4.471, 15.906], [0.418, 4.129, 23.412], [3.822, 7.036, 15.279], [3.919, 4.129, 23.412], [0.419, 9.378, 23.412], [9.171, 1.72, 21.403], [3.917, 0.639, 19.813], [3.885, 4.689, 16.208], [7.419, 9.377, 23.412], [7.224, 2.604, 15.478], [5.504, 6.076, 15.776], [3.901, 4.265, 18.185], [3.92, 9.378, 23.412], [2.227, 7.156, 19.367], [5.67, 9.695, 21.592], [5.668, 1.722, 21.403], [9.17, 9.694, 21.592], [8.984, 10.27, 17.595], [0.798, 4.468, 16.206], [2.138, 6.081, 15.86], [2.168, 8.227, 22.983], [3.916, 6.937, 23.35], [2.43, 1.554, 14.791], [9.17, 2.978, 22.985], [3.912, 2.177, 17.745], [3.92, 5.562, 21.882], [7.421, 4.128, 23.413], [7.422, 6.936, 23.353], [3.921, 1.688, 23.359], [9.215, 7.007, 19.29], [2.169, 4.447, 21.594], [2.305, 0.076, 17.524], [9.295, 5.762, 17.797], [9.17, 4.442, 21.59], [5.67, 2.977, 22.986], [9.17, 8.227, 22.984], [0.319, 2.114, 17.524], [0.419, 6.936, 23.356], [3.921, 0.316, 21.887], [2.164, 6.973, 21.399], [3.932, 5.696, 19.811], [0.42, 1.687, 23.358], [3.862, 10.385, 13.94], [0.379, 4.321, 18.206], [7.246, 9.423, 17.093], [2.171, 1.725, 21.404], [0.444, 8.132, 18.92], [9.189, 1.429, 18.962], [2.169, 2.979, 22.987], [2.117, 3.472, 18.959], [7.406, 0.722, 19.716], [2.214, 1.442, 19.023], [5.671, 4.445, 21.594], [5.67, 6.971, 21.4], [5.598, 1.468, 19.1], [5.604, 1.68, 15.052], [7.664, 7.667, 11.382], [0.387, 5.722, 19.813], [7.421, 0.312, 21.885], [0.419, 5.564, 21.883], [5.586, 5.858, 17.843], [7.535, 2.2, 17.36], [7.42, 1.686, 23.354], [0.421, 0.315, 21.886], [7.443, 5.887, 19.825], [7.422, 5.562, 21.883], [9.173, 6.97, 21.401], [5.669, 8.228, 22.982], [2.171, 9.699, 21.595], [5.537, 0.949, 13.0], [3.914, 8.137, 19.022], [0.61, 2.493, 15.365], [0.597, 8.078, 13.871], [1.132, 7.804, 16.009], [9.254, 3.412, 19.044], [0.513, 9.536, 17.177], [1.697, 6.116, 13.938], [7.145, 8.048, 13.782], [3.958, 0.584, 16.146], [6.581, 7.854, 15.982], [7.449, 4.411, 18.155], [9.013, 1.866, 14.776], [7.366, 8.169, 18.683], [-0.016, 10.174, 14.983], [2.185, 5.817, 17.924], [5.622, 3.453, 19.011], [3.77, 6.102, 13.066], [3.522, 1.64, 12.196], [5.881, 6.214, 13.824]]}, "run_times": ["melt and quench of 2 cells with the learned potential PET-MAD, 64 runs (164 atoms): 2,762 to 4,802 s each on 4 vCPUs (AMD EPYC, Intel Xeon).", "r²SCAN relaxation in VASP, 128 runs (164 atoms): 996 to 7,577 s each on 16 vCPUs (AMD EPYC, Intel Xeon).", "HSE06 single point in VASP, 4 runs (164 atoms): 1,537 to 2,194 s each on 16 vCPUs (AMD EPYC, Intel Xeon)."]}